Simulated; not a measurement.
{"formula": "Sr2MgCu", "space_group": "Amm2", "property": "optical response and colour of a metal", "method": {"name": "r²SCAN", "program": "dft", "known_error": "In our tests on 21 metals, its reflectance near 633 nm missed the measured one by 4 percentage points in the median, but by 19 to 28 in copper, TiN and AuAl₂, and in an earlier test by 38 in VN."}, "notes": ["The spectrum is that of independent particles, without local fields or spin–orbit coupling. The free electrons' damping isn't calculated, but taken as 0.1 eV. The transitions between bands are smeared by 0.1 eV, and their lifetimes, which would smooth peaks and dips, are left out.", "A reflectance is a flat surface's at normal incidence, and the colour is that of its mirror reflection in daylight. They and ε are means over polarisations. The film is free-standing and has that mean ε, and the sunlight is AM1.5G. The sphere is far smaller than the wavelength, and a value for a range is a mean over photon energy.", "r²SCAN puts the filled d bands of Cu too high, so any transitions from them begin too low, in a true metal by some tenths of an eV.", "The lowest plasmon is taken as the first energy at which ε₁ rises through zero with an ε₂ under 2, or under 5 if that zero is sharp. The strongest peak of energy loss can lie far higher. Over 8 eV ε₁ often grazes zero, so the plasmon can be many eV wide, and another zero could have counted. Its energy hasn't been tested against measurement."], "values": {"unscreened_plasma_energy_of_free_electrons_eV": 3.89, "least_unscreened_plasma_energy_over_polarisations_eV": 3.14, "polarisation_of_plasmon_and_onset": "along a", "lowest_plasmon_eV": 8.87, "interband_onset_eV": null, "reflectance_percent": {"450 nm": 59, "550 nm": 70, "633 nm": 71, "650 nm": 73}, "permittivity_at_633_nm": {"ε1": -9.2, "ε2": 6.1}, "interband_ε2": {"0.5 eV": 91, "0.75 eV": 47, "1 eV": 29, "1.25 eV": 15, "1.5 eV": 10, "2 eV": 5.9, "3 eV": 3.4, "5 eV": 1.7}, "plasmonic_quality_−ε1/ε2_at_633_nm": 1.5, "colour_CIELAB": {"L*": 87, "a*": -4, "b*": 8, "C*": 9}, "sunlight_absorbed_by_an_opaque_piece_percent": 27, "daylight_through_a_10_nm_film_percent": 53, "width_of_hyperbolic_range_eV": 0.0, "absorption_of_a_small_sphere_in_water_um2_per_um3": {"400 to 700 nm": 52, "700 to 1350 nm": 5.2}, "mean_interband_ε2_from_800_to_2500_nm": 34}, "structure": {"cell": {"a": 4.603, "b": 4.802, "c": 12.263}, "sites": [["Sr", "2a", 0, 0, 0], ["Sr", "2b", 0.5, 0, 0.2889], ["Mg", "2a", 0, 0, 0.6973], ["Cu", "2b", 0.5, 0, 0.5849]], "relaxed_in": "r²SCAN", "starting_structure": "a calculated one from the Alexandria database"}, "ground_state": {"method": "r²SCAN", "program": "dft", "energy_above_hull_meV_per_atom": 111, "magnetic_order": "none"}, "notes_on_the_results": {"notes": ["The free electrons' plasma energy is 3.89 eV (4.6 along a, 3.8 along b and 3.1 along c). The plasmon is given for light polarised along a, where the crystal conducts best. With the transitions between bands, the lowest plasmon lies at 8.87 eV, where that polarisation's ε₁ rises through zero and ε₂, with the free electrons' part, is 0.54.", "For light polarised along a, the ε₂ of the transitions between bands is already over 1 at 0.3 eV, the lowest energy that is looked at, so no onset is given. A clear window, in which it stays under 1 just above the plasmon, is looked for only where the plasmon lies under 5 eV.", "At 633 nm, by axis, ε is −12 + 5.1i along a, −5.3 + 6.5i along b and −10 + 6.7i along c. Depending on the polarisation, it reflects 82% along a, 58% along b and 74% along c, a contrast of 23 points by the unrounded values.", "Between 0.5 and 5 eV, a small sphere of it in water absorbs with its most prominent peak at 4.00 eV, where its cross-section for each volume is 121 μm² per μm³ and ε is −2.3 + 2.0i for the polarisation that absorbs most. The sphere's plasmon needs ε₁ near −3.5 and a small ε₂.", "From 0.40 eV to 0.53 eV, ε₁ is negative for one polarisation and positive for another. But to count as hyperbolic it has to be larger in size than ε₂ in both, and no such range is 0.05 eV wide. Within that stretch it comes nearest at 0.47 eV, where ε is −102 + 139i along a, −40 + 98i along b and 5.1 + 87i along c."]}, "run_times": {"this_property": ["r²SCAN single point with independent-particle optics (4 atoms, 480 k-points, 240-point k-mesh for the optics, 73 bands, k·p interpolation between the k-points): 31 s on 4 vCPUs (AMD EPYC)."]}}